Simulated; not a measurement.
{"material": "amorphous SiO₂/largely crystalline HfO₂ with an oxide layer of 75% Mo and 25% Ba", "family": "dipole layers between amorphous silica and largely crystalline hafnia", "design": {"dopant": "Mo", "codopant": "Ba", "share": 25}, "added_cations_1e14_per_cm2": {"Ba": 1.81, "Mo": 5.44}, "method": "Learned potentials made this structure. NEP89 quenched the two films, and PET-MAD relaxed them, and then, with every mass set to 25 u, melted the middle of the stack at 5000 K, held it at 3200 K for 4.5 ps, cooled it to 1400 K in 9 ps and then to 100 K, and relaxed it. r²SCAN at 500 eV (PAW, Γ point, dipole correction) then relaxed it for up to 12 steps, towards 0.12 eV/Å. Atoms tagged 0 stayed where the potentials put them, and those tagged 2 moved as one body. The undoped stacks' and crystalline oxides' values were calculated beforehand in the DFT code, with the same PAW files. A threshold shift is the vacuum step of a blank, which is the same stack with a layer of HfO₂, less this stack's.", "check_against_measurements": "This method missed its check: for six elements, differences between mean shifts were 0.32 V off, where 0.25 was allowed and predicting no change gives 0.44. That supports a large change's direction, and not its size. The other quantities are unchecked. No measured shift was compared for Ba. No measured shift was compared for Mo.", "limits": "There is no silicon channel, gate metal or fixed charge, and the layer was put at the interface by hand. The potentials have no explicit long-range electrostatics. PET-MAD's energies favour large dipoles more than r²SCAN's do, so it probably exaggerates differences between layers. The slab's free faces can set its gap. The melt's height is fixed by an assumed volume for each oxide, which the added thickness mostly repeats.", "note": "This is one small glass. Its step scatters from glass to glass by 0.6 to 1.2 V, depending on the layer, so only the mean of many is a prediction. A state's shares are as the DFT code divides it among the atoms, and another division would give other shares.", "zero_of_the_shifts": "The blank only adds HfO₂ to HfO₂, which should shift nothing, yet its vacuum step lies 0.26 ± 0.05 V from that of the stack with no layer, for an unknown cause. So the zero of these shifts is unsure by about that much, and those from the blank were mostly more negative than the measured ones.", "threshold_shift_of_all_cells_V": {"mean": -0.727, "standard_error": 0.089, "cells": 125, "mean_from_the_stack_with_no_layer": -0.458}, "left_out_of_the_mean_because": "the gap was under 0.2 eV", "r2SCAN": {"vacuum_step_hafnia_less_silica_eV": -1.435, "slab_gap_eV": 0.092, "highest_filled_state_shares": {"O": 0.31, "Si": 0.0, "Hf": 0.04, "Mo": 0.65, "Ba": 0.0}, "lowest_empty_state_shares": {"O": 0.31, "Si": 0.0, "Hf": 0.03, "Mo": 0.66, "Ba": 0.0}, "threshold_shift_V": -0.136, "largest_force_left_eV_per_angstrom": 0.669, "dopants": {"Ba": {"effective_coordination_number": 5.21, "oxygen_bond_angstrom": 2.721, "share_of_its_oxygens_on_Si": 0.17, "share_of_its_oxygens_on_Hf": 0.25}, "Mo": {"effective_coordination_number": 4.1, "oxygen_bond_angstrom": 1.829, "share_of_its_oxygens_on_Si": 0.04, "share_of_its_oxygens_on_Hf": 0.62}}, "Si_O_Si_bridges": 47, "oxygens_on_one_Si": 2, "O_O_bonds": 1}, "structure_from_the_learned_potentials": {"cell_angstrom": [10.5, 10.5, 31.0], "elements": "O Si Si O O Si Si O O Si O O O O O O Si Si O O O O O Si O O O O O Si O O Si Si Si O O O O O Si O Si O O Si O Si O O O O O O Si Si Si O Si O Si O O O O O Si Si Si O O O O O O O Hf O O Hf Hf O Hf O Hf O O Hf O O O Hf O O Hf O Hf O O Hf O O O O Hf O O O Hf Hf O O O Hf O Hf O Hf O O O Hf O Hf O Hf O O O Hf O O Hf O O Hf O Hf O O O Hf O O O O O O Mo O O O Mo O O Mo Ba O O O O O Mo O O O Ba O O Mo Mo O", "tags": "0111011010010010000011001111000001011000110100110100011000110100110110001221211212112121121222211112112222122112222121112112211212111221221121221111111111111111111111111111", "positions_angstrom": [[3.617, 1.126, 7.61], [0.24, 1.005, 11.822], [7.914, 0.642, 12.034], [7.966, 0.786, 10.424], [2.63, 7.328, 5.784], [6.995, 5.623, 11.822], [3.029, 1.499, 11.704], [6.095, 4.151, 6.021], [7.495, 6.811, 12.87], [1.507, 3.139, 6.407], [9.418, 0.23, 6.238], [2.154, 8.427, 10.256], [2.141, 4.634, 6.168], [0.182, 6.115, 6.23], [6.05, 2.891, 10.403], [10.441, 2.784, 6.074], [6.279, 2.517, 6.211], [1.749, 6.162, 6.56], [7.219, 9.412, 7.089], [8.988, 1.961, 8.161], [3.235, 10.413, 11.941], [9.319, 1.392, 12.586], [2.459, 2.173, 5.51], [8.832, 9.543, 7.19], [6.363, 4.277, 12.571], [4.476, 8.256, 11.393], [9.028, 7.681, 10.977], [0.434, 9.939, 12.108], [9.32, 8.074, 6.794], [2.61, 7.685, 8.879], [4.846, 8.746, 6.551], [6.202, 2.205, 7.81], [6.778, 5.261, 7.011], [8.533, 8.056, 12.471], [9.443, 6.507, 7.166], [0.003, 1.259, 10.246], [6.688, 1.564, 12.558], [1.699, 2.822, 8.002], [9.465, 6.393, 8.797], [7.808, 2.2, 5.759], [0.707, 8.888, 13.33], [5.919, 6.227, 10.812], [3.26, 8.761, 6.327], [0.194, 5.366, 12.33], [5.09, 1.649, 5.494], [9.194, 1.832, 6.536], [2.913, 1.676, 10.115], [2.969, 8.836, 11.612], [9.324, 9.931, 8.689], [0.416, 5.651, 10.891], [3.969, 6.852, 9.193], [2.619, 8.9, 7.805], [6.53, 4.688, 8.511], [2.116, 8.172, 12.856], [5.802, 2.811, 11.988], [3.077, 2.262, 8.638], [6.088, 8.315, 7.457], [6.265, 6.781, 6.966], [9.463, 6.211, 10.394], [1.533, 1.867, 12.328], [3.602, 1.123, 5.98], [4.218, 2.469, 12.308], [8.343, 5.433, 6.667], [1.749, 6.509, 8.167], [7.87, 9.569, 12.485], [9.829, 8.026, 13.459], [5.746, 3.326, 8.888], [9.191, 0.889, 9.357], [5.129, 7.447, 10.141], [5.972, 8.356, 9.09], [3.092, 10.142, 5.477], [4.138, 3.494, 8.738], [1.328, 0.917, 19.801], [0.298, 7.947, 23.5], [0.347, 9.698, 25.454], [7.127, 2.714, 18.001], [1.713, 9.697, 23.979], [10.134, 2.432, 17.68], [9.369, 9.569, 21.361], [6.962, 2.69, 23.998], [2.859, 9.831, 19.987], [5.55, 0.945, 23.509], [0.071, 4.439, 21.474], [6.642, 6.176, 21.866], [9.553, 4.441, 25.09], [5.373, 4.418, 16.249], [8.405, 9.694, 25.52], [2.605, 5.924, 19.88], [5.155, 7.883, 16.372], [8.073, 4.44, 23.711], [0.282, 10.044, 17.772], [6.961, 6.191, 23.998], [3.148, 9.695, 25.514], [8.407, 6.194, 25.52], [1.712, 2.696, 23.977], [9.067, 0.933, 19.859], [5.455, 8.027, 21.444], [7.206, 8.065, 20.394], [9.412, 6.099, 21.548], [6.965, 9.692, 23.993], [1.752, 8.012, 19.706], [4.117, 9.618, 21.577], [5.591, 2.69, 25.47], [5.546, 4.44, 23.511], [1.711, 6.197, 23.979], [2.828, 7.947, 23.695], [1.489, 6.245, 21.728], [8.076, 7.942, 23.706], [9.552, 7.943, 25.089], [5.317, 4.497, 21.384], [6.654, 9.858, 21.855], [5.547, 7.936, 23.511], [8.406, 2.69, 25.523], [9.554, 0.943, 25.088], [5.592, 6.188, 25.47], [0.422, 8.089, 18.013], [0.296, 4.445, 23.498], [5.241, 0.981, 21.476], [1.401, 9.709, 21.714], [6.731, 6.566, 18.32], [0.349, 2.696, 25.455], [2.741, 2.69, 20.27], [4.159, 2.745, 21.782], [4.295, 4.444, 25.092], [5.591, 9.692, 25.461], [7.985, 6.227, 20.107], [4.726, 8.605, 19.326], [2.83, 0.944, 23.693], [6.674, 2.642, 21.763], [4.295, 7.943, 25.092], [3.794, 6.295, 18.13], [1.389, 4.307, 20.013], [0.003, 0.901, 21.373], [2.826, 4.449, 23.696], [0.348, 6.194, 25.456], [7.768, 2.638, 19.984], [0.301, 0.95, 23.498], [4.296, 0.943, 25.09], [9.674, 7.604, 19.546], [4.208, 6.437, 21.103], [8.078, 0.942, 23.703], [0.198, 7.914, 21.321], [3.149, 2.695, 25.506], [3.149, 6.197, 25.511], [1.915, 7.984, 16.49], [2.315, 2.554, 18.18], [3.91, 4.313, 19.865], [2.856, 10.072, 17.845], [2.336, 9.76, 16.076], [9.381, 2.87, 21.256], [3.712, 9.803, 15.128], [7.198, 2.564, 15.128], [6.926, 3.606, 16.46], [9.241, 4.808, 18.949], [1.381, 2.577, 21.866], [0.996, 1.404, 17.766], [3.021, 5.542, 15.739], [0.947, 9.638, 14.718], [6.857, 4.484, 20.041], [8.372, 4.718, 16.346], [1.602, 1.123, 16.072], [8.314, 5.164, 10.986], [7.848, 9.932, 20.071], [1.105, 5.979, 18.144], [3.916, 1.048, 19.91], [0.519, 4.49, 16.027], [9.512, 3.944, 13.779], [9.654, 6.932, 16.845], [6.609, 0.894, 19.91], [5.208, 7.407, 17.999], [10.068, 5.26, 17.324], [7.818, 9.488, 18.45]]}, "structure_after_r2SCAN": {"cell_angstrom": [10.5, 10.5, 31.0], "elements": "O Si Si O O Si Si O O Si O O O O O O Si Si O O O O O Si O O O O O Si O O Si Si Si O O O O O Si O Si O O Si O Si O O O O O O Si Si Si O Si O Si O O O O O Si Si Si O O O O O O O Hf O O Hf Hf O Hf O Hf O O Hf O O O Hf O O Hf O Hf O O Hf O O O O Hf O O O Hf Hf O O O Hf O Hf O Hf O O O Hf O Hf O Hf O O O Hf O O Hf O O Hf O Hf O O O Hf O O O O O O Mo O O O Mo O O Mo Ba O O O O O Mo O O O Ba O O Mo Mo O", "tags": "0111011010010010000011001111000001011000110100110100011000110100110110001221211212112121121222211112112222122112222121112112211212111221221121221111111111111111111111111111", "positions_angstrom": [[3.617, 1.126, 7.61], [0.302, 1.013, 11.752], [7.991, 0.65, 12.051], [8.016, 0.794, 10.438], [2.63, 7.328, 5.784], [7.079, 5.624, 11.818], [3.094, 1.494, 11.677], [6.095, 4.151, 6.021], [7.575, 6.832, 12.853], [1.507, 3.139, 6.407], [9.418, 0.23, 6.238], [2.163, 8.404, 10.268], [2.141, 4.634, 6.168], [0.182, 6.115, 6.23], [6.09, 2.85, 10.373], [10.441, 2.784, 6.074], [6.279, 2.517, 6.211], [1.749, 6.162, 6.56], [7.219, 9.412, 7.089], [8.988, 1.961, 8.161], [3.318, 10.408, 11.854], [9.413, 1.364, 12.568], [2.459, 2.173, 5.51], [8.832, 9.543, 7.19], [6.366, 4.294, 12.492], [4.471, 8.194, 11.412], [9.189, 7.652, 11.019], [0.523, 9.936, 11.952], [9.32, 8.074, 6.794], [2.61, 7.685, 8.879], [4.846, 8.746, 6.551], [6.202, 2.205, 7.81], [6.778, 5.261, 7.011], [8.639, 8.065, 12.486], [9.443, 6.507, 7.166], [0.048, 1.299, 10.186], [6.762, 1.57, 12.562], [1.699, 2.822, 8.002], [9.465, 6.393, 8.797], [7.808, 2.2, 5.759], [0.766, 9.08, 13.322], [5.994, 6.254, 10.81], [3.26, 8.761, 6.327], [0.28, 5.233, 12.237], [5.09, 1.649, 5.494], [9.194, 1.832, 6.536], [2.92, 1.663, 10.096], [2.992, 8.844, 11.604], [9.324, 9.931, 8.689], [0.496, 5.574, 10.808], [3.969, 6.852, 9.193], [2.619, 8.9, 7.805], [6.53, 4.688, 8.511], [2.18, 8.278, 12.931], [5.878, 2.803, 11.966], [3.077, 2.262, 8.638], [6.088, 8.315, 7.457], [6.265, 6.781, 6.966], [9.54, 6.177, 10.395], [1.596, 1.859, 12.296], [3.602, 1.123, 5.98], [4.294, 2.437, 12.258], [8.343, 5.433, 6.667], [1.749, 6.509, 8.167], [7.944, 9.567, 12.466], [9.933, 8.156, 13.488], [5.746, 3.326, 8.888], [9.212, 0.895, 9.355], [5.148, 7.425, 10.144], [5.972, 8.356, 9.09], [3.092, 10.142, 5.477], [4.138, 3.494, 8.738], [1.624, 1.832, 19.376], [0.595, 8.879, 23.066], [0.643, 10.63, 25.021], [7.357, 3.656, 17.656], [2.009, 10.629, 23.546], [10.444, 3.324, 17.234], [9.69, 10.515, 20.942], [7.258, 3.622, 23.564], [3.154, 10.735, 19.613], [5.847, 1.877, 23.076], [0.328, 5.398, 20.973], [6.972, 7.176, 21.438], [9.85, 5.373, 24.656], [5.803, 5.264, 15.686], [8.702, 10.626, 25.086], [2.917, 6.852, 19.456], [5.661, 8.988, 16.198], [8.369, 5.372, 23.278], [0.61, 10.89, 17.371], [7.258, 7.123, 23.564], [3.445, 10.627, 25.08], [8.704, 7.126, 25.086], [2.009, 3.628, 23.543], [9.408, 1.919, 19.403], [5.705, 8.985, 21.009], [7.201, 8.94, 19.598], [9.696, 7.082, 21.172], [7.261, 10.624, 23.56], [1.986, 8.967, 19.335], [4.405, 10.585, 21.236], [5.888, 3.622, 25.037], [5.842, 5.372, 23.078], [2.008, 7.129, 23.546], [3.124, 8.879, 23.262], [1.777, 7.156, 21.297], [8.373, 8.874, 23.273], [9.848, 8.875, 24.656], [5.594, 5.445, 20.957], [7.004, 10.687, 21.432], [5.844, 8.868, 23.077], [8.703, 3.622, 25.09], [9.85, 1.875, 24.655], [5.889, 7.12, 25.037], [0.664, 8.904, 17.62], [0.593, 5.377, 23.064], [5.59, 1.878, 21.027], [1.72, 10.649, 21.332], [7.122, 7.266, 17.792], [0.645, 3.628, 25.022], [3.07, 3.602, 19.825], [4.5, 3.668, 21.323], [4.591, 5.376, 24.658], [5.888, 10.624, 25.027], [8.263, 7.154, 19.678], [4.836, 9.516, 19.022], [3.126, 1.876, 23.26], [7.008, 3.546, 21.381], [4.591, 8.875, 24.658], [4.268, 7.268, 17.789], [1.735, 5.212, 19.604], [0.294, 1.85, 20.942], [3.122, 5.381, 23.262], [0.644, 7.126, 25.022], [8.103, 3.562, 19.602], [0.597, 1.882, 23.064], [4.593, 1.875, 24.657], [9.877, 8.584, 19.176], [4.507, 7.32, 20.761], [8.375, 1.874, 23.27], [0.474, 8.86, 20.908], [3.446, 3.627, 25.073], [3.446, 7.129, 25.077], [2.323, 8.856, 16.275], [2.621, 3.402, 17.725], [4.221, 5.238, 19.414], [3.148, 11.098, 17.407], [2.556, 10.622, 15.719], [9.696, 3.765, 20.952], [3.846, 10.645, 14.648], [7.612, 3.237, 14.832], [7.294, 4.406, 16.046], [9.626, 5.66, 18.808], [1.718, 3.485, 21.433], [1.288, 2.246, 17.36], [3.426, 6.58, 15.434], [1.013, 10.074, 14.524], [7.146, 5.403, 19.684], [8.841, 5.374, 16.002], [1.743, 1.933, 15.572], [8.359, 5.17, 10.944], [8.235, 10.836, 19.504], [1.476, 6.927, 17.846], [4.221, 1.943, 19.511], [1.049, 5.368, 15.744], [10.294, 3.736, 14.027], [9.929, 7.693, 16.558], [6.942, 1.815, 19.493], [5.709, 8.364, 17.766], [10.458, 6.006, 16.989], [8.262, 10.441, 17.874]]}, "run_times": ["melt and quench of 2 cells with the learned potential PET-MAD, 64 runs (172 atoms): 2,215 to 5,011 s each on 4 vCPUs (AMD EPYC, Intel Xeon).", "r²SCAN relaxation, 128 runs (172 atoms): 112 to 2,247 s each on 16 vCPUs (AMD EPYC, Intel Xeon).", "HSE06 single point, 4 runs (172 atoms): 556 to 752 s each on 16 vCPUs (AMD EPYC, Intel Xeon)."]}